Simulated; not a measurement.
{"title": "Sb(CH₃)₃(g) → Sb(CH₃)₂* + CH₃*, at the two atoms of one dimer (bare As and bare As) on GaAs(001)-c(4×4)β", "sort": "dissociative adsorption", "process": "epitaxy on GaAs from the vapour, or its doping, pretreatment or contamination", "equation": "Sb(CH₃)₃(g) → Sb(CH₃)₂* + CH₃*", "surface": "GaAs(001)-c(4×4)β: blocks of three As dimers on a whole layer of As. It is clean. The site is the two atoms of one dimer (As and As), which are bare. That dimer is the middle one of its block. In the equation, * marks a group on the surface.", "molecules": ["trimethylantimony"], "series": [{"series": "dissociative adsorption, as the reaction changes (crystal: GaAs; face: (001)-c(4×4)β; cover of the other sites: none; at the two atoms of one dimer (bare As and bare As))", "what_changes": "the reaction", "here": "Sb(CH₃)₃(g) → Sb(CH₃)₂* + CH₃*"}, {"series": "dissociative adsorption, as the crystal changes (reaction: Sb(CH₃)₃(g) → Sb(CH₃)₂* + CH₃*; face: (001)-c(4×4)β; cover of the other sites: none; at the two atoms of one dimer (bare As and bare As))", "what_changes": "the crystal", "here": "GaAs"}, {"series": "dissociative adsorption, as the face changes (reaction: Sb(CH₃)₃(g) → Sb(CH₃)₂* + CH₃*; crystal: GaAs; cover of the other sites: none)", "what_changes": "the face", "here": "(001)-c(4×4)β, at the two atoms of one dimer (bare As and bare As)"}], "method": {"slab": "The slab has 8 atomic layers, and was built at the bulk's r²SCAN+rVV10 lattice constants. Its lowest two layers are held, as is the underside's ending of H on three dangling bonds in four. The top's reconstruction and cover were chosen, and weren't tested against others. For this record DFT relaxed all but the 28 held atoms of the slab's 74 (Ga₂₄As₃₈H₁₂), in a periodic cell of 11.30 by 11.30 Å at 90° (1.28 nm²) that is 30 Å high.", "dft": "Plane-wave PAW DFT in our DFT code, with a cutoff of 510 eV (around which the plane waves fade out), a 2×2 mesh of k-points shifted from Γ by 0.5 and 0.5 of a step, Gaussian smearing of 0.02 eV and a dipole correction. Each gas is one molecule in a box, at the same cutoff. Structures were converged on r²SCAN+rVV10's own forces, to 0.03 eV/Å unless a doubt says otherwise, by our optimiser, in which a learned potential only chooses the next point. Each energy is then a single point with a search for lower electronic states, magnetic ones included. The values in HSE06-D3(BJ), rev-vdW-DF2 and RPBE are such single points on r²SCAN+rVV10's structures, and not those methods' own minima or saddles. RPBE has no dispersion term, so can put a state that dispersion binds, as it does a large adsorbed molecule, far too high.", "search": "Paths were searched with the potential PET-MAD (PET-MAD-S 1.6, learned from r²SCAN without spin), with D3(BJ) added. From 2 choices of reacting atoms it relaxed 112 poses with the bonds half made, tried to climb from 17 of them to saddles, and drove the bonds from 10 other starts, and found 9 paths, repeats included. 2 of the lowest paths were then tried in DFT. The record gives one that runs downhill from the gas if there is one, and otherwise the lowest, preferring those without side reactions. Each saddle has a negative curvature in DFT, and was followed down on both sides. A lower path, or another reaction altogether, may exist. Any barrier between the gas and the path's start wasn't searched for in DFT. For the adsorbed gas, DFT also began from a like step's form, with this step's elements put in and relaxed on a learned potential.", "zero_point_terms": "They are harmonic, from the vibrations of 19 atoms at and around the reacting bonds, with all the others held. Each is for r²SCAN+rVV10's own states, and needn't suit a method whose value is between others.", "warnings": "The optimiser's points go through the program's interface for dynamics, which can warn of a trajectory's energy whenever the search jumps to an unrelated structure. A real change of electronic state at a given structure shows against its single point, and is then listed as a doubt."}, "known_errors": ["This sort of step missed our check against measurements. Against 3 measured activation energies of hydrides' and HCl's sticking on Si(001) and Ge(001), with zero-point terms added and the lowest of our mechanisms for each, r²SCAN+rVV10 was off by 0.33 eV on average (98% of their mean size), and too low in each. On the same structures the error was 0.26 eV (77%) in HSE06-D3(BJ), 0.21 eV (62%) in rev-vdW-DF2, 0.19 eV (57%) in RPBE. An apparent activation energy of sticking is only a rough measure of the saddle's energy from the gas.", "In 94 random steps of this kind, a second search with two to four times the tries found a path more than 0.1 eV lower, or one with no barrier, in 6, where barriers averaged 1.0 eV. Six slower ones hadn't ended, and neither search can find a mechanism that wasn't among its routes.", "On our structures, mostly of non-metals, VASP's single points repeated 133 of r²SCAN+rVV10's barriers to 0.008 eV on average (1% of their mean size), and 159 reaction energies to 0.012 eV (1%). A finer k-mesh moved such values by under 0.01 eV on average (under 1%), and by 0.17 eV at most.", "Energies are electronic ones, extrapolated to no smearing, with no zero-point, thermal or entropy terms and no spin–orbit coupling. They hold for this slab and coverage, and the slab's size wasn't varied for this case."], "doubts": ["Some of these results are doubtful; see the notes after them."], "reacting_bonds": {"site_and_mechanism": "Sb(CH₃)₂ goes to a surface As atom and CH₃ to the other", "bonds_to_form": ["Sb75–As4", "C76–As6"], "bonds_to_break": ["Sb75–C76"], "bonds_free_to_break_or_stay": ["As4–As6"]}, "outcome": "One saddle was found on the path.", "values": [{"quantity": "barrier", "definition": "The energy of the saddle less that of the adsorbed complex. The path itself starts 0.24 eV above the latter, and no barrier between those two was calculated. In RPBE, another of the path's saddles or minima gives a larger value, which is the one given.", "eV": {"r²SCAN+rVV10": 2.42, "HSE06-D3(BJ)": 2.64, "rev-vdW-DF2": 2.26, "RPBE": 2.3}, "agreement": "The slab's 3 methods with dispersion span 0.38 eV, or 16% of r²SCAN+rVV10's value.", "zero_point_term_to_add_eV": {"r²SCAN+rVV10": -0.08}}, {"quantity": "saddle's energy from the gas", "definition": "The energy of the saddle less that of the reactants apart. It's negative where the saddle lies below the gas's level.", "eV": {"r²SCAN+rVV10": 1.8, "HSE06-D3(BJ)": 1.7, "rev-vdW-DF2": 1.71, "RPBE": 2.57}, "agreement": "The slab's 3 methods with dispersion agree on the sign, and span 0.10 eV, or 6% of r²SCAN+rVV10's value. RPBE, without dispersion, has the same sign as r²SCAN+rVV10.", "zero_point_term_to_add_eV": {"r²SCAN+rVV10": -0.05}}, {"quantity": "reverse barrier, with further reactions", "definition": "The energy of the saddle less that of the path's end. It isn't that of the equation as written, since other bonds have changed too (in the path's end, As6–Sb75 formed).", "eV": {"r²SCAN+rVV10": 1.5, "HSE06-D3(BJ)": 1.72, "rev-vdW-DF2": 1.23, "RPBE": 1.12}, "agreement": "The slab's 3 methods with dispersion span 0.49 eV, or 33% of r²SCAN+rVV10's value.", "zero_point_term_to_add_eV": {"r²SCAN+rVV10": -0.1}}, {"quantity": "largest rise", "definition": "Each method's own largest rise from one state to a later one, between the reactants and the products, among the states that it calculated. In r²SCAN+rVV10 it's from the adsorbed complex to the saddle.", "eV": {"r²SCAN+rVV10": 2.42, "HSE06-D3(BJ)": 2.64, "rev-vdW-DF2": 2.26, "RPBE": 2.57}, "agreement": "The slab's 3 methods with dispersion span 0.38 eV, or 16% of r²SCAN+rVV10's value.", "zero_point_term_to_add_eV": {"r²SCAN+rVV10": -0.08}}, {"quantity": "adsorption energy", "definition": "The energy of the adsorbed complex less that of the reactants apart. It's negative where the gas binds, before it reacts. Only places near the reacting sites were searched.", "eV": {"r²SCAN+rVV10": -0.62, "HSE06-D3(BJ)": -0.94, "rev-vdW-DF2": -0.54, "RPBE": 0.3}, "agreement": "The slab's 3 methods with dispersion agree on the sign, and span 0.40 eV, or 65% of r²SCAN+rVV10's value. RPBE, without dispersion, has the opposite sign to r²SCAN+rVV10.", "zero_point_term_to_add_eV": {"r²SCAN+rVV10": 0.03}}, {"quantity": "reaction energy, with further reactions", "definition": "The energy of the path's end less that of the reactants apart. It's negative where the step releases energy. The product is the minimum in which this path ends, and may not be the lowest. It isn't that of the equation as written, since other bonds have changed too (in the path's end, As6–Sb75 formed).", "eV": {"r²SCAN+rVV10": 0.3, "HSE06-D3(BJ)": -0.01, "rev-vdW-DF2": 0.48, "RPBE": 1.45}, "agreement": "The slab's 3 methods with dispersion lie on both sides of zero, and span 0.49 eV, or 163% of r²SCAN+rVV10's value. RPBE, without dispersion, has the same sign as r²SCAN+rVV10.", "zero_point_term_to_add_eV": {"r²SCAN+rVV10": 0.05}}, {"quantity": "reaction energy to the lowest product found", "definition": "The same equation's energy, to the lowest product of a separate search over sites and conformers, which a learned potential proposed and DFT relaxed. No path to that product was calculated. This case's series take this value. Its route or site, before it relaxed: Sb(CH₃)₂ goes to a surface As atom and CH₃ to the other. In it As4 is bonded to C76, As11 and As10; As6 is bonded to As12, As14 and Sb75; Sb75 is bonded to C84, C80 and As6; C76 is bonded to H78, H79, H77 and As4.", "eV": {"r²SCAN+rVV10": -0.82, "HSE06-D3(BJ)": -1.19, "rev-vdW-DF2": -0.66, "RPBE": 0.28}, "agreement": "The slab's 3 methods with dispersion agree on the sign, and span 0.53 eV, or 65% of r²SCAN+rVV10's value. RPBE, without dispersion, has the opposite sign to r²SCAN+rVV10."}], "rate_constants": {"about": "log₁₀ of rates in s⁻¹ over one saddle at one site, by harmonic transition-state theory. Each takes its method's energies, and r²SCAN+rVV10's quantum vibrations of the atoms that the zero-point terms cover, with those under 50 cm⁻¹ raised to that. The spread is that of the methods with dispersion. It isn't the whole error, since tunnelling, other paths, anharmonic motion and the other atoms' entropy are left out. None is given where a barrier is too low for the theory, or from a molecule that the method binds by under 3kT. They haven't been checked against measurements, and aren't rates of growth or etching.", "tables": [{"of": "From the gas over the saddle. It's for a free site and an ideal gas at 1 Torr, and holds while adsorbed molecules mostly desorb again. None is given where they would mostly fill the site.", "rates": [{"celsius": 400, "log10_per_second": {"r²SCAN+rVV10": -11.4, "HSE06-D3(BJ)": -10.7, "rev-vdW-DF2": -10.7, "RPBE": -17.2}, "spread_in_decades": 0.7}, {"celsius": 550, "log10_per_second": {"r²SCAN+rVV10": -8.8, "HSE06-D3(BJ)": -8.2, "rev-vdW-DF2": -8.3, "RPBE": -13.5}, "spread_in_decades": 0.6}, {"celsius": 700, "log10_per_second": {"r²SCAN+rVV10": -7.0, "HSE06-D3(BJ)": -6.5, "rev-vdW-DF2": -6.5, "RPBE": -11.0}, "spread_in_decades": 0.5}]}, {"of": "From the adsorbed complex over the saddle. The molecule can desorb instead, so this doesn't rank gases by how readily they react.", "rates": [{"celsius": 400, "log10_per_second": {"r²SCAN+rVV10": -4.0, "HSE06-D3(BJ)": -5.6, "rev-vdW-DF2": -2.7, "RPBE": null}, "spread_in_decades": 2.9}, {"celsius": 550, "log10_per_second": {"r²SCAN+rVV10": -0.7, "HSE06-D3(BJ)": -2.1, "rev-vdW-DF2": 0.3, "RPBE": null}, "spread_in_decades": 2.4}, {"celsius": 700, "log10_per_second": {"r²SCAN+rVV10": 1.6, "HSE06-D3(BJ)": 0.4, "rev-vdW-DF2": 2.4, "RPBE": null}, "spread_in_decades": 2.0}]}]}, "states": {"about": "All of these are r²SCAN+rVV10's, unless a key names another method. An atom's number is its place in the cell, and a bonded neighbour is any atom within about 1.3 times the sum of the covalent radii, which at a saddle can be a mere contact. Energies count from the surface before the step, with any arriving gas far away. An imaginary wavenumber is from DFT's curvature along a direction that the optimiser's model gave, so its size is a lower limit. Bader's charges are left out where their basins were doubtful, and on a slab with covalent bonds between like atoms, where their signs can mislead. Löwdin's are on another scale, and are too positive by the electrons that their orbitals miss, as their mean shows. Atoms' moments are Hirshfeld's. A slab's gap and edges are those of the whole thin slab at its k-points, surface states and underside included, so they aren't the material's own. Those points omit Γ, so they can overstate even the slab's gap, and serve only to compare states. Where a molecule has no bound empty level, its LUMO is a state of its box. The dipole is the whole cell's, and is positive where its positive end is on top.", "in_order": [{"state": "the surface before the step", "is": "a minimum", "lengths_Å": {"As4–As6": 2.57}, "bonded_neighbours_Å": {"As4": "As10 2.50, As11 2.50, As6 2.57", "As6": "As12 2.50, As14 2.50, As4 2.57"}, "loewdin_charges_e": {"As4": 0.08, "As6": 0.08, "mean of all atoms": 0.03}, "gap_eV": {"r²SCAN+rVV10": 1.23, "HSE06-D3(BJ)": 1.66}, "band_edges_from_the_vacuum_eV": {"r²SCAN+rVV10": {"highest_filled": -5.29, "lowest_empty": -4.06}, "HSE06-D3(BJ)": {"highest_filled": -5.5, "lowest_empty": -3.84}}, "dipole_e_Å": -0.42}, {"state": "the arriving gas", "is": "a molecule of SbC₃H₉", "lengths_Å": {"Sb75–C76": 2.16}, "bonded_neighbours_Å": {"Sb75": "C84 2.16, C80 2.16, C76 2.16", "C76": "H79 1.09, H77 1.09, H78 1.09, Sb75 2.16"}, "loewdin_charges_e": {"Sb75": 0.75, "C76": -0.71, "mean of all atoms": 0.03}, "homo_lumo_gap_eV": {"r²SCAN+rVV10": 5.38, "HSE06-D3(BJ)": 5.57}}, {"state": "the adsorbed complex", "is": "a minimum off the path, the lowest that was found with the gas whole, which may lie at another site", "energy_eV": -0.62, "lengths_Å": {"Sb75–C76": 2.16, "Sb75–As6": 3.32, "Sb75–As8": 3.68}, "bonded_neighbours_Å": {"As6": "As12 2.49, As14 2.49, As4 2.61", "As8": "Ga16 2.45, Ga17 2.45, As2 2.47", "Sb75": "C76 2.16, C80 2.16, C84 2.16", "C76": "H77 1.09, H78 1.09, H79 1.09, Sb75 2.16"}, "loewdin_charges_e": {"As6": 0.07, "As8": -0.09, "Sb75": 0.8, "C76": -0.71, "mean of all atoms": 0.03}, "gap_eV": {"r²SCAN+rVV10": 1.24, "HSE06-D3(BJ)": 1.69}, "dipole_e_Å": -0.25}, {"state": "the path's start", "is": "a minimum", "energy_eV": -0.37, "lengths_Å": {"Sb75–As4": 5.42, "C76–As6": 3.61, "Sb75–C76": 2.17, "As4–As6": 2.56}, "bonded_neighbours_Å": {"As4": "As10 2.50, As11 2.50, As6 2.56", "As6": "As14 2.50, As12 2.50, As4 2.56", "Sb75": "C84 2.16, C76 2.17, C80 2.17", "C76": "H77 1.09, H79 1.09, H78 1.09, Sb75 2.17"}, "loewdin_charges_e": {"As4": 0.07, "As6": 0.09, "Sb75": 0.75, "C76": -0.7, "mean of all atoms": 0.03}, "gap_eV": {"r²SCAN+rVV10": 1.22, "HSE06-D3(BJ)": 1.66}, "dipole_e_Å": -0.28}, {"state": "the saddle", "is": "a saddle", "energy_eV": 1.8, "lengths_Å": {"Sb75–As4": 5.06, "C76–As6": 2.31, "Sb75–C76": 2.8, "As4–As6": 3.01}, "angles_deg": {"C76–Sb75–As4": 78, "As6–As4–Sb75": 38, "Sb75–C76–As6": 79, "As4–As6–C76": 160}, "imaginary_wavenumber_per_cm": 546, "bonded_neighbours_Å": {"As4": "As11 2.46, As10 2.46, As6 3.01", "As6": "C76 2.31, As14 2.50, As12 2.53, As4 3.01, Sb75 3.28", "Sb75": "C84 2.15, C80 2.16, As6 3.28", "C76": "H77 1.09, H79 1.09, H78 1.09, As6 2.31"}, "loewdin_charges_e": {"As4": -0.06, "As6": 0.2, "Sb75": 0.7, "C76": -0.6, "mean of all atoms": 0.03}, "moments_muB": {"cell": 0.0, "Sb75": -0.42, "As4": 0.29, "C76": 0.14}, "gap_eV": {"r²SCAN+rVV10": 0.52, "HSE06-D3(BJ)": 0.75}, "dipole_e_Å": 0.16}, {"state": "the path's end", "is": "a minimum", "energy_eV": 0.3, "lengths_Å": {"Sb75–As4": 3.14, "C76–As6": 1.95, "Sb75–C76": 3.72, "As4–As6": 3.96}, "bonded_neighbours_Å": {"As4": "As10 2.44, As11 2.45, Sb75 3.14", "As6": "C76 1.95, As14 2.47, As12 2.51, Sb75 2.70", "Sb75": "C80 2.16, C84 2.21, As6 2.70, As4 3.14", "C76": "H78 1.09, H79 1.09, H77 1.09, As6 1.95"}, "loewdin_charges_e": {"As4": -0.27, "As6": 0.39, "Sb75": 0.7, "C76": -0.61, "mean of all atoms": 0.03}, "gap_eV": {"r²SCAN+rVV10": 0.63, "HSE06-D3(BJ)": 1.05}, "dipole_e_Å": 0.08, "other_bonds_since_the_reactants": "As6–Sb75 formed"}]}, "structures": {"about": "Positions in Å of the reacting groups and the atoms that hold them, with the vacuum along +z. The slab is periodic in its plane, so two bonded atoms may be printed a cell apart. The minima and saddles are r²SCAN+rVV10's.", "the path's start": "As4 6.18 6.18 16.71; As6 8.01 7.99 16.74; As10 7.17 4.41 15.27; As11 4.40 7.17 15.27; As12 9.81 7.06 15.26; As14 7.06 9.80 15.30; Sb75 8.31 10.08 19.81; C76 10.24 9.88 18.86; H77 10.63 8.87 18.99; H78 10.13 10.07 17.79; H79 10.94 10.61 19.27; C80 9.13 10.64 21.74; H81 8.34 10.99 22.39; H82 9.61 9.78 22.20; H83 9.87 11.43 21.60; C84 8.05 12.12 19.15; H85 7.20 12.59 19.65; H86 8.96 12.69 19.35; H87 7.86 12.12 18.07", "the saddle": "As4 6.05 6.07 16.75; As6 8.19 8.18 16.84; As10 7.12 4.40 15.28; As11 4.38 7.13 15.28; As12 9.83 7.09 15.26; As14 7.08 9.83 15.33; Sb75 7.58 10.04 19.48; C76 9.70 9.70 17.69; H77 10.29 9.14 18.41; H78 10.17 9.67 16.70; H79 9.62 10.76 17.93; C80 9.21 9.81 20.88; H81 8.88 10.16 21.86; H82 9.50 8.76 20.96; H83 10.06 10.40 20.55; C84 7.77 12.19 19.43; H85 7.65 12.56 20.45; H86 8.76 12.46 19.07; H87 7.01 12.62 18.79", "the path's end": "As4 5.70 5.64 16.82; As6 8.42 8.51 16.71; As10 7.09 4.34 15.29; As11 4.39 7.08 15.34; As12 9.89 7.04 15.31; As14 7.04 9.94 15.25; Sb75 6.82 7.83 18.78; C76 9.74 9.73 17.47; H77 10.38 9.16 18.14; H78 10.34 10.17 16.68; H79 9.22 10.52 18.02; C80 8.00 6.21 19.58; H81 7.73 6.12 20.63; H82 7.78 5.28 19.06; H83 9.06 6.44 19.51; C84 7.87 9.25 20.10; H85 7.45 9.05 21.09; H86 8.95 9.10 20.14; H87 7.64 10.28 19.83"}, "notes_on_the_results": {"doubts": ["At the path's end both halves lie nearest to As6, for the atoms' sizes. So one hasn't wholly moved to its own site, and the way on to there wasn't calculated.", "By the path's end, As6–Sb75 formed too. The equation doesn't show that, and the energies include it."]}, "run_times": ["relaxations with the learned potential PET-MAD and D3(BJ) (74 atoms): 26 s on 8 vCPUs (AMD EPYC).", "search for the step's paths with the learned potential PET-MAD and D3(BJ) (87 atoms): 1,664 s on 16 vCPUs (AMD EPYC).", "r²SCAN+rVV10 relaxation in our DFT code, with the learned potential PET-MAD choosing the steps, 7 runs (74 to 87 atoms): 59 to 233 s each on 16 vCPUs (AMD EPYC, Intel Xeon, Intel Xeon 6975P-C).", "r²SCAN+rVV10 single point in our DFT code, with a search for lower electronic states, 13 runs (74 to 87 atoms): 150 to 767 s each on 16 vCPUs (AMD EPYC, AMD EPYC 9755, Intel Xeon, Intel Xeon 6975P-C).", "r²SCAN+rVV10 relaxation of a molecule in our DFT code, with the learned potential PET-MAD choosing the steps (13 atoms): 42 s on 8 vCPUs (AMD EPYC).", "r²SCAN+rVV10 single point of a molecule in our DFT code, with a search for lower electronic states (13 atoms): 45 s on 8 vCPUs (AMD EPYC).", "r²SCAN+rVV10 search for saddles and their ends in our DFT code, with the learned potential PET-MAD choosing the steps, 2 runs (87 atoms): 4,627 to 8,785 s each on 16 vCPUs (Intel Xeon).", "rev-vdW-DF2 single point of a molecule in our DFT code, with a search for lower electronic states (13 atoms): 38 s on 8 vCPUs (Intel Xeon).", "RPBE single point of a molecule in our DFT code, with a search for lower electronic states (13 atoms): 15 s on 8 vCPUs (Intel Xeon).", "HSE06-D3(BJ) single point of a molecule in our DFT code, with a search for lower electronic states (13 atoms): 32 s on 8 vCPUs (Intel Xeon).", "rev-vdW-DF2 single point in our DFT code, with a search for lower electronic states, 2 runs (74 to 87 atoms): 109 to 209 s each on 16 vCPUs (AMD EPYC, Intel Xeon).", "RPBE single point in our DFT code, with a search for lower electronic states, 2 runs (74 to 87 atoms): 70 to 99 s each on 16 vCPUs (AMD EPYC).", "HSE06-D3(BJ) single point in our DFT code, with a search for lower electronic states (74 atoms): 862 s on 16 vCPUs (AMD EPYC).", "rev-vdW-DF2 single points on 4 structures in our DFT code, with a search for lower electronic states (87 atoms): 1,927 s on 16 vCPUs (AMD EPYC 9755).", "RPBE single points on 4 structures in our DFT code, with a search for lower electronic states (87 atoms): 1,431 s on 16 vCPUs (AMD EPYC 9755).", "HSE06-D3(BJ) single points on 4 structures in our DFT code, with a search for lower electronic states (87 atoms): 108 s on one H100.", "r²SCAN+rVV10 force constants by finite differences in our DFT code, 5 runs (74 to 87 atoms): 1,008 to 6,871 s each on 16 vCPUs (AMD EPYC, AMD EPYC 9755, Intel Xeon).", "r²SCAN+rVV10 force constants by finite differences in our DFT code (13 atoms): 447 s on 8 vCPUs (AMD EPYC 9755).", "search for paths from the adsorbed complex with the learned potential PET-MAD and D3(BJ) (87 atoms): 1,732 s on 8 vCPUs (AMD EPYC 9755).", "r²SCAN+rVV10 search for a saddle in our DFT code, with the learned potential PET-MAD choosing the steps (87 atoms): 1,301 s on 16 vCPUs (AMD EPYC 9755).", "search for the lowest product with the learned potential PET-MAD and D3(BJ) (87 atoms): 314 s on 16 vCPUs (Intel Xeon).", "HSE06-D3(BJ) single point in our DFT code, with a search for lower electronic states (87 atoms): 27 s on one H100.", "ωB97M-V single point in our DFT code, with a search for lower electronic states (87 atoms): 67 s on one H100."]}